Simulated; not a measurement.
{"formula": "Mg4AgIn2", "space_group": "Cmmm", "property": "optical response and colour of a metal", "method": {"name": "r²SCAN", "program": "dft", "known_error": "In our tests on 21 metals, its reflectance near 633 nm missed the measured one by 4 percentage points in the median, but by 19 to 28 in copper, TiN and AuAl₂, and in an earlier test by 38 in VN."}, "notes": ["The spectrum is that of independent particles, without local fields or spin–orbit coupling. The free electrons' damping isn't calculated, but taken as 0.1 eV. The transitions between bands are smeared by 0.1 eV, and their lifetimes, which would smooth peaks and dips, are left out.", "A reflectance is a flat surface's at normal incidence, and the colour is that of its mirror reflection in daylight. They and ε are means over polarisations. The film is free-standing and has that mean ε, and the sunlight is AM1.5G. The sphere is far smaller than the wavelength, and a value for a range is a mean over photon energy. The dip is the lowest clear local minimum from 390 to 750 nm, and its place is only rough.", "The lowest plasmon is taken as the first energy at which ε₁ rises through zero with an ε₂ under 2, or under 5 if that zero is sharp. The strongest peak of energy loss can lie far higher. Over 8 eV ε₁ often grazes zero, so the plasmon can be many eV wide, and another zero could have counted. Its energy hasn't been tested against measurement."], "structure": {"cell": {"a": 7.844, "b": 8.622, "c": 4.671}, "sites": [["Mg", "4e", 0.25, 0.25, 0], ["Mg", "4j", 0, 0.1986, 0.5], ["Ag", "2a", 0, 0, 0], ["In", "4h", 0.3068, 0, 0.5]], "relaxed_in": "r²SCAN", "starting_structure": "a calculated one from the Alexandria database"}, "values": {"unscreened_plasma_energy_of_free_electrons_eV": 6.46, "least_unscreened_plasma_energy_over_polarisations_eV": 5.72, "polarisation_of_plasmon_and_onset": "along a", "lowest_plasmon_eV": 10.98, "interband_onset_eV": null, "reflectance_percent": {"450 nm": 76, "550 nm": 73, "633 nm": 73, "650 nm": 72}, "permittivity_at_633_nm": {"ε1": -18, "ε2": 22}, "dip_in_reflectance": {"wavelength_nm": 740, "reflectance_percent": 70}, "interband_ε2": {"0.5 eV": 99, "0.75 eV": 68, "1 eV": 34, "1.25 eV": 28, "1.5 eV": 25, "2 eV": 21, "3 eV": 9.0, "5 eV": 1.4}, "plasmonic_quality_−ε1/ε2_at_633_nm": 0.81, "colour_CIELAB": {"L*": 89, "a*": 0, "b*": -2, "C*": 2}, "sunlight_absorbed_by_an_opaque_piece_percent": 24, "daylight_through_a_10_nm_film_percent": 18, "width_of_hyperbolic_range_eV": 0.0, "absorption_of_a_small_sphere_in_water_um2_per_um3": {"400 to 700 nm": 9.3, "700 to 1350 nm": 3.5}, "mean_interband_ε2_from_800_to_2500_nm": 48}, "ground_state": {"method": "r²SCAN", "program": "dft", "energy_above_hull_meV_per_atom": 73, "magnetic_order": "none"}, "notes_on_the_results": {"notes": ["The free electrons' plasma energy is 6.46 eV (7.7 along a, 5.7 along b and 5.7 along c). The plasmon is given for light polarised along a, where the crystal conducts best. With the transitions between bands, the lowest plasmon lies at 10.98 eV, where that polarisation's ε₁ rises through zero and ε₂, with the free electrons' part, is 0.35.", "For light polarised along a, the ε₂ of the transitions between bands is already over 1 at 0.3 eV, the lowest energy that is looked at, so no onset is given. A clear window, in which it stays under 1 just above the plasmon, is looked for only where the plasmon lies under 5 eV.", "At 633 nm, by axis, ε is −28 + 16i along a, −22 + 29i along b and −3.9 + 22i along c. Depending on the polarisation, it reflects 84% along a, 75% along b and 59% along c, a contrast of 25 points.", "The absorption of a small sphere of it in water has no strong, clear peak between 0.5 and 5 eV, but rises to 265 μm² per μm³ by 5 eV. The sphere's plasmon needs ε₁ near −3.5 and a small ε₂."]}, "run_times": {"this_property": ["r²SCAN single point with independent-particle optics (7 atoms, 360 k-points, 180-point k-mesh for the optics, 89 bands, k·p interpolation between the k-points): 30 s on 4 vCPUs (AMD EPYC)."]}}